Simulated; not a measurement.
{"formula": "V2FeRh", "space_group": "P4/mmm", "property": "orbital make-up of the electronic states", "method": {"name": "r²SCAN, with Löwdin's projections of the states", "program": "our DFT code", "known_error": "In our tests on 61 crystals, our DFT code and VASP agreed within 0.05 eV on a centre and 1 point on a share nine times in ten, but another choice of orbitals often changes a share by 10 to 60% of itself, and typically moves a centre by 0.1 eV, or by 0.3 for an early metal's d and 0.7 for a metal's p."}, "notes": ["Our DFT code projects the states on free atoms' orbitals, made orthogonal by Löwdin's method, and our own script averages over energy, so counts and shares are approximate.", "A shell's centre is the mean energy of the middle 80% of its filled states, over all its element's atoms, and its marks are the means around their 10% and 90% points. Its count includes its share of the bonds, so a formally empty shell has one too.", "Energies are from the Fermi level, and states are counted down to −12 eV, or −17 for V 3d. A shell may have gaps between its marks, so its centre is a mean and needn't be a level. Weight in a distant band can pull a mark far out, and the centre too.", "Densities of states are of both spins, and are converged to about 5%, except beside narrow peaks and in dips. Those at the Fermi level are averaged over about 0.1 eV, so beside a steep edge they take in its tail.", "The rest of the states lies in shells that aren't named, such as most elements' outer s, or in no orbital, as between the atoms. Most metals' empty p shells aren't projected on, so their neighbours' counts and shares take in part of that weight.", "The remaining notes are on the crystal's structure and ground state.", "r²SCAN puts the magnetic metals Cr, Fe and Co too low in energy beside many of their compounds, so one that has been made can seem unstable, most of all where that element is among its competing phases.", "r²SCAN can give a metal moments that are too large, or that the real one lacks, and can choose the wrong order."], "structure": {"cell": {"a": 2.926, "c": 6.171}, "sites": [["V", "2g", 0, 0, 0.2344], ["Fe", "1c", 0.5, 0.5, 0], ["Rh", "1d", 0.5, 0.5, 0.5]], "relaxed_in": "r²SCAN", "starting_structure": "a calculated one from the Alexandria database"}, "values": {"filled_shells": {"V 3d": {"electrons_per_atom": 3.9, "centre_eV": -2.33, "lower_mark_eV": -4.6, "upper_mark_eV": -0.3}, "Fe 3d": {"electrons_per_atom": 6.7, "centre_eV": -3.09, "lower_mark_eV": -4.6, "upper_mark_eV": -1.3}, "Rh 4d": {"electrons_per_atom": 8.3, "centre_eV": -3.51, "lower_mark_eV": -5.0, "upper_mark_eV": -1.5}}, "states_at_the_fermi_level_per_eV_per_atom": 0.9, "mean_states_per_eV_per_atom_in_ranges_from_the_fermi_level": {"−1.5 to 0 eV": 0.76, "−0.3 to 0 eV": 0.93, "0 to 0.3 eV": 1.01, "0 to 1.5 eV": 1.49}, "shares_at_the_fermi_level_percent": {"V 3d": 66, "Rh 4d": 13, "Fe 3d": 12, "the rest": 10}, "states_at_the_fermi_level_per_eV_per_atom_of_its_element": {"V 3d": 1.19, "Fe 3d": 0.42, "Rh 4d": 0.46}}, "ground_state": {"method": "r²SCAN", "program": "our DFT code", "energy_above_hull_meV_per_atom": 121, "magnetic_order": "ferrimagnetic"}, "notes_on_the_results": {"notes": ["Within 1.5 eV of the Fermi level the density of states, per eV and atom and averaged over about 0.1 eV, is highest (2.07) at the upper end of that range. Within 1.5 eV of the Fermi level it is lowest (0.54) at −0.90 eV."]}, "run_times": {"this_property": ["Our DFT code, r²SCAN single point with density of states (4 atoms, 864 k-points, 5,324-point k-mesh for the density of states, spin-polarised): 54 s on 4 vCPUs (AMD EPYC)."]}}